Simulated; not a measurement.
{"material": "amorphous Si₆₀Ca₄₀ oxynitride with 41% N", "family": "silicate glasses and oxynitrides", "design": {"base": "Si", "second": "Ca", "second_percent": 40, "third": null, "third_percent": 0, "fourth": null, "fourth_percent": 0, "nitrogen": 41}, "nominal_atomic_percent": {"Ca": 17.18, "N": 23.39, "O": 33.65, "Si": 25.78}, "method": "The learned potential PET-MAD-S 1.6 cooled 6 melts of about 102 atoms (starting temperature 3700 to 4100 K) at 81 to 91 K/ps, with its pressure corrected to DFT's, to 45% of their starting temperature, and then to 300 K in a few ps. r²SCAN+rVV10 then relaxed each glass's atoms and volume at 0 K. Springs kept the hot anions from pairing. So fast a quench leaves more disorder than a real glass has, and the composition may really crystallise or unmix. VASP then calculated the cells in r²SCAN+rVV10 at one k-point, without spin. A cell counts as relaxed if no force is over 0.15 eV/Å. A learned potential proposes how the ions follow a strain or a field, and directions in which it slides are pinned. That can leave one cell's modulus a fifth too high. The moduli are Voigt's averages, an upper bound. Neighbours are counted within 1.32 times the cation's usual distance to its three nearest anions, and their means are over the cations. The mean bond length averages each kind of bond's median. The formation energy is from the elements' crystals and molecules, whose runs had their own cutoff and k-meshes, with no correction. The electrons' responses are plain r²SCAN's. The spectrum is of independent electrons on a finer mesh, with the empty bands raised by HSE06's shift. Tauc's line is fitted where α is 30,000 to 200,000 per cm, and no gap is given where it ends well below the cells' lowest transitions. The index is at 633 nm, from ε∞ in a finite field, with that spectrum's dispersion.", "check_against_measurements": {"summary": "Against measurements on dense films and bulk glasses of oxides and oxynitrides, this method's mean error, and its root-mean-square error in a change, were: density 1% low and 5% (45 cases); Young's modulus 18% low and 21% (29 cases); index 1% high and 3% (34 cases); dielectric constant κ 3% low and 37% (76 cases); Tauc gap 13% low and 23% (31 cases, and 1 with no value). Over amorphous materials of all sorts, they were 1% high and 2% for 50 bond lengths, and 1% high and 13% for 53 coordination numbers. No formation energy or thermal conductivity was compared.", "properties": {"density": {"bar": "met", "least_change_taken_as_resolved": "12%"}, "Young's modulus": {"bar": "missed, with an error in a change of 21% (23% among films), against a bar of 11% and 64% for predicting no change", "least_change_taken_as_resolved": "26%"}, "refractive index": {"bar": "missed, with an error in a change of 4.1% among films, against a bar of 3.5% and 19% for predicting no change", "least_change_taken_as_resolved": "7%"}, "dielectric constant κ": {"bar": "missed, with an error in a change of 37% (45% among films), against a bar of 15% and 90% for predicting no change", "least_change_taken_as_resolved": "57%"}, "Tauc gap": {"bar": "missed, with an error in a change of 23%, against a bar of 9% and 39% for predicting no change", "least_change_taken_as_resolved": "26%"}, "mean bond length": {"bar": "missed, with an error in a change of 2.7% among films, against a bar of 2% and 22% for predicting no change", "least_change_taken_as_resolved": "4%"}, "mean coordination number": {"bar": "missed, with an error in a change of 13% (15% among films), against a bar of 10% and 69% for predicting no change", "least_change_taken_as_resolved": "17%"}}}, "density_g_per_cm3": {"mean": 2.892, "standard_error": 0.027, "cells": 6}, "youngs_modulus_gpa": {"mean": 110.315, "standard_error": 3.75, "cells": 6}, "refractive_index": {"mean": 1.801, "standard_error": 0.008, "cells": 4}, "static_dielectric_constant": {"mean": 10.298, "standard_error": 0.347, "cells": 4}, "tauc_gap_ev": {"mean": 5.166, "standard_error": 0.104, "cells": 4}, "mean_coordination": {"mean": 4.837, "standard_error": 0.049, "cells": 6}, "mean_bond_length_angstrom": {"mean": 2.062, "standard_error": 0.009, "cells": 6}, "formation_energy_ev_per_atom": {"mean": -2.368, "standard_error": 0.007, "cells": 6}, "reuss_lower_bound_on_youngs_modulus_gpa": 100.026, "neighbours": {"Ca": {"N": {"number": 2.208, "median_distance_angstrom": 2.515}, "O": {"number": 3.887, "median_distance_angstrom": 2.382}}, "N": {"Ca": {"number": 1.625, "median_distance_angstrom": 2.515}, "Si": {"number": 2.299, "median_distance_angstrom": 1.715}}, "O": {"Ca": {"number": 2.0, "median_distance_angstrom": 2.382}, "Si": {"number": 1.456, "median_distance_angstrom": 1.652}}, "Si": {"N": {"number": 2.095, "median_distance_angstrom": 1.715}, "O": {"number": 1.899, "median_distance_angstrom": 1.652}}}, "spectrum": {"note": "Near and below the gap it includes the defect states that so fast a quench leaves.", "photon_energy_ev": [4.2, 4.7, 5.2, 5.7, 6.2, 6.7, 7.2, 7.7, 8.2], "epsilon_2": [0.001, 0.02, 0.065, 0.2, 0.491, 1.035, 1.648, 2.103, 2.642]}, "notes_on_the_results": {"remarks": ["HSE06's highest filled and lowest empty levels at Γ, which may be a defect's, lie 4.33, 4.33, 3.77, 4.55 eV apart in the cells. It puts the six levels on each side of the gap 1.01 eV further apart, on average, than r²SCAN does.", "Tauc's line is fitted to the cells' mean r²SCAN spectrum of independent electrons, raised by that much, where α is 30,000 to 200,000 cm⁻¹. α first reaches 10,000 cm⁻¹ at 5.25 eV and 100,000 cm⁻¹ at 6.40 eV.", "The cells' own indices are 1.799, 1.779, 1.808, 1.818, and those cells' mean density is 2.874 g/cm³."]}, "run_times": ["melt and quench on the learned potential PET-MAD-S 1.6 (with VASP's single points, to correct its pressure), 6 runs (102 to 103 atoms): 4,153 to 19,185 s each on 4 vCPUs (AMD EPYC, Intel Xeon).", "r²SCAN+rVV10 relaxation in VASP, 6 runs (102 to 103 atoms): 255 to 511 s each on 16 vCPUs (AMD EPYC, Intel Xeon).", "r²SCAN response to a field in VASP, 4 runs (102 to 103 atoms): 1,104 to 1,558 s each on 16 vCPUs (AMD EPYC, Intel Xeon).", "r²SCAN+rVV10 force constants in VASP, 4 runs (102 to 103 atoms): 456 to 734 s each on 16 vCPUs (AMD EPYC, Intel Xeon).", "r²SCAN+rVV10 elastic constants in VASP, 6 runs (102 to 103 atoms): 678 to 1,160 s each on 16 vCPUs (AMD EPYC, Intel Xeon).", "HSE06 levels in VASP, 4 runs (102 to 103 atoms): 168 to 274 s each on 16 vCPUs (AMD EPYC).", "r²SCAN optical spectrum in VASP, 4 runs (102 to 103 atoms): 531 to 873 s each on 16 vCPUs (AMD EPYC, Intel Xeon)."]}